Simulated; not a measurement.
{"formula": "GaAs", "space_group": "F-43m", "property": "point defect", "of": {"defect": "Ag on Ga's site"}, "method": {"name": "r²SCAN supercell at one k-point, searched from several starting structures in PBEsol, corrected for its size, and set against HSE06's band edges, with the energies of the states that are stable or nearly so from a larger supercell of 128 atoms", "program": "VASP 6.6.1, with our DFT code for the band edges and the permittivity, and pydefect 0.10.1 for the correction", "known_error": "Twenty-nine levels of Ti to Cu, nearly all in tetrahedral semiconductors, were 0.2 eV from measured ones on average, but both in gaps of over 3.5 eV were 0.8 too high; formation energies were 0.5 eV off for Schottky and Frenkel pairs, nearly all in halides, and a like calculation of neutral oxygen vacancies was 0.8 eV off; those tests had no larger supercell and no 4d or 5d guest."}, "notes": ["Each charge's spin was chosen at a k-point that splits degenerate levels, and in PBEsol unless another came close there, so a higher one may be the true one. Only the nearest neighbours are listed, so longer bonds may be left out."], "caution": "Some of these results are doubtful; see the notes after them.", "values": {"host_band_gap_eV": 1.35, "stable_charges": [0, -1, -2], "further_charges_may_be_stable": true, "transition_levels": [{"charges": "0/-1", "above_valence_band_eV": 0.25, "below_conduction_band_eV": 1.1}, {"charges": "-1/-2", "above_valence_band_eV": 0.63, "below_conduction_band_eV": 0.72}], "formation_energy_with_fermi_level_at_valence_band_top_eV": {"0": 1.89, "-1": 2.14, "-2": 2.77}, "formation_energy_with_fermi_level_in_mid_gap_eV": 1.42, "growth_for_these_energies": {"favours_the_defect": "most", "chemical_potentials_from_elements_at_0_K_eV": {"Ag": 0.0, "Ga": -0.91}, "in_equilibrium_with": ["elemental Ag", "elemental As"]}, "unpaired_electrons": {"0": null, "-1": 1, "-2": 0}}, "measured": ["Measured on GaAs (F-43m): defect level above the valence band 0.23 eV (for Ag, acceptor, substitutional, DLTS).", "Measured on GaAs (F-43m): defect level above the valence band 0.239 eV (for Ag, acceptor).", "Measured on GaAs (F-43m): defect level above the valence band 0.238 eV (for Ag, acceptor, second of two levels).", "Measured on GaAs (F-43m): defect level above the valence band 0.238 eV (single crystal, for Ag, acceptor).", "Measured on GaAs (F-43m): defect level above the valence band 0.238 eV (for Ag, acceptor, substitutional on Ga site, luminescence)."], "structure": {"cell": {"a": 5.666}, "sites": [["Ga", "4a", 0, 0, 0], ["As", "4c", 0.25, 0.25, 0.25]], "relaxed_in": "r²SCAN", "starting_structure": "a measured one from the Crystallography Open Database"}, "ground_state": {"method": "r²SCAN", "program": "our DFT code", "energy_above_hull_meV_per_atom": 0, "magnetic_order": "none"}, "notes_on_the_results": {"notes": ["Charges from 0 to −4 were calculated, in a supercell of 54 atoms whose images lie 12.0 Å apart. There, at one mean-value k-point, away from Γ, VASP relaxed 15 defect structures with PBEsol, and then, with r²SCAN, the best at each charge that the defect held. A relaxation stops, often at its first step in the second functional, once it is predicted to gain under 4 meV more in the first or 8 meV in the second, and that gain is counted. One that runs out of steps may have up to 50 meV left. The size correction (after Kumagai and Oba) uses a static permittivity of 13.6.", "Aligned by the mean electrostatic potential, HSE06's valence-band top lies 0.16 eV below r²SCAN's, and its conduction-band bottom 0.25 eV above r²SCAN's, whose gap is 0.94 eV with the supercell's settings. Unless it is said below, a deep level stays put while those edges move, so its depth changes by that edge's shift.", "With r²SCAN, VASP also relaxed the states that are stable or nearly so in a larger supercell, of 128 atoms whose images lie 16.0 Å apart, and corrected them likewise. That changed their energies by +0.12 eV at 0, +0.04 eV at −1 and −0.08 eV at −2. The results include those changes, while the structures, the relaxation that follows a capture and any other state's energy are the first cell's. Counting from the valence-band top, the first cell alone gave (0/−1) at 0.32 eV; (−1/−2) at 0.75 eV. A still larger cell might move (−1/−2) by up to as much again, either way.", "At a charge of 0 and −1 the hole has a wide orbital made of the band's own states, so that hole's energy is counted from the valence-band top, and moves with it from r²SCAN to HSE06.", "At a charge of −2, it has 4 As at 2.49 Å, where Ga had 4 As at 2.45 Å. At a charge of −1, with one unpaired electron and 65% of the atoms' spin on three As and one Ag, it has 4 As at 2.49 to 2.52 Å, where Ga had 4 As at 2.45 Å. At a charge of 0, it has 4 As at 2.49 to 2.53 Å, where Ga had 4 As at 2.45 Å.", "The following capture's numbers are only for information, and aren't settled, since a carrier has a wide orbital, which so small a cell confines. At a charge of −1 the defect can capture an electron from the conduction-band bottom, which frees 0.72 eV. The atoms then move, by 1.6 amu^½ Å in mass-weighted distance, and give 0.14 eV to phonons, so the emission peaks at 0.58 eV. Of that relaxation, 0.04 eV is the correction for the cell's size, mostly for the ions' polarisation beyond it. The motion and its forces are only those within the cell. By the forces that set off that motion, the phonons' mean energy is 24 meV, and so the Huang–Rhys factor is 5.9. That makes the band 0.14 eV wide at half its height in the cold, and 0.21 eV at 300 K. The two states' parabolas cross 0.58 eV up, which is the classical barrier to capture without light. Any error in HSE06's gap passes into these energies.", "Where Ag has a partly filled d or f shell, its levels are less sure, since r²SCAN misplaces such a shell. The spin isn't settled, since in the first supercell, with two unpaired electrons the charge of 0 lies only about 0.01 eV higher than with none. No run was made at a positive charge, since the search stops where PBEsol shows no level of the defect's own for more holes, so such a state isn't ruled out.", "These further numbers aren't settled. At a charge of −1 the search for a trapped hole found one that is bound by 0.99 eV, but only 22% of it lies on its leading atom. The distortion that traps the hole costs 0.14 eV, so that its light would peak at 0.22 eV.", "The functionals r²SCAN, HSE06 and DD-RSH-CAM agree that this defect can turn negative (an acceptor level), and that it is stable at a charge of 0, −1 and −2. A level counts here however deep it is, and needn't dope the crystal. Further charges may be stable in each. No level has a value in two of them. These results aren't independent: each hybrid starts from r²SCAN's structures and spins and tries no other charge, and r²SCAN takes HSE06's band edges.", "Across a series of dopants on Ga's site in this crystal, r²SCAN, HSE06 and DD-RSH-CAM mostly agree on the trend of the levels that all three give as values. Among 19 dopants, 142 pairs of those levels have the same charges and lie at least 5% of the gap apart in some functional, and all three put 128 of these pairs in the same order. That leaves out any level that one of them doesn't settle, on which they may agree less. On whether a dopant can turn positive, negative, both or neither anywhere in the gap, they agree for 26 of the 29 whose stable charges all three give.", "The remaining notes are on the crystal's structure and ground state.", "At its size, the gap in r²SCAN is typically 20 to 40% too narrow, by our tests, and can be under half the real one."]}, "run_times": {"this_property": ["Our DFT code, r²SCAN single point (2 atoms, 6×6×6 k-mesh): 3 s on 4 vCPUs (AMD EPYC).", "Our DFT code, HSE06 single point with band energies (2 atoms, 7×7×7 k-mesh, bands at 1 k-point): 8 s on 16 vCPUs (AMD EPYC).", "Our DFT code, r²SCAN single point with band energies (2 atoms, 7×7×7 k-mesh, bands at 4 k-points): 4 s on 4 vCPUs (AMD EPYC).", "Our DFT code, r²SCAN DFPT Γ-point phonons, permittivity and Born charges with their ground state (2 atoms, 8×8×8 k-mesh, further k-points of its own for the field's response): 16 s on 4 vCPUs (Intel Xeon).", "pydefect, finite-size charge corrections, 21 runs: 2 to 3 s each on 4 vCPUs, summing to 44 s.", "Its runs, timed or not, include those on the perfect crystal, and any on an element, but not those behind its hull of competing phases."]}}